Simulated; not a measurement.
{"formula": "ZrS3", "space_group": "P2_1/m", "property": "the optical frequencies, with the atoms that move in each", "method": {"name": "lattice dynamics at Γ, starting from the crystal as relaxed in PBEsol", "program": "our DFT code", "run_in": "PBEsol", "as_run": ["Our DFT code calculated the vibrations at Γ by perturbation theory in PBEsol, for the relaxed crystal."], "in_general": "The harmonic frequencies at the zone centre of the primitive cell are calculated in the ground state's own method and magnetic order, for a metal or an insulator. They leave out the longitudinal shift, anharmonicity and the rest of the zone, so they can't show that a crystal is stable. Against 15 or more crystals' measurements, r²SCAN's and HSE06's highest frequency was typically 2 or 3% off, more if soft. Our DFT code gives the force constants, or VASP the forces on displaced atoms, from which our own scripts take them. The scripts impose the crystal's symmetry and the acoustic sum rule, and find the modes."}, "notes": ["Our DFT code calculated the vibrations at Γ by perturbation theory in PBEsol, for the relaxed crystal."], "values": {"lowest_optical_vibration_at_Γ_in_cm⁻¹": 73, "highest_vibration_at_Γ_without_the_longitudinal_shift_in_cm⁻¹": 514}, "structure": {"cell": {"a": 5.08, "b": 3.601, "c": 9.091, "beta": 97.14}, "sites": [["Zr", "2e", 0.2161, 0.25, 0.3475], ["S", "2e", 0.0272, 0.25, 0.8247], ["S", "2e", 0.6179, 0.25, 0.8248], ["S", "2e", 0.7378, 0.25, 0.4454]], "relaxed_in": "PBEsol", "starting_structure": "a calculated one from the Materials Project"}, "notes_on_the_results": {"notes": ["Optical vibrations at Γ in cm⁻¹, each with the element that has the largest share of its kinetic energy: 73 (89% S), 78 (91% S), 91 (52% Zr), 110 (55% Zr), 137 (100% S), 139 (51% S), 143 (100% S), 213 (100% S), 217 (95% S), 240 (100% S), 241 (56% S), 244 (51% Zr), 270 (80% S), 270 (79% S), 273 (70% S), 308 (58% S), 313 (81% S), 324 (86% S), 344 (71% S), 511 (99% S), 514 (98% S). In a polar crystal these are the transverse frequencies.", "Each element's frequency in cm⁻¹, if one of its atoms moved in every primitive cell, all in step, with the other atoms held, as a root mean square over sites and directions: Zr 203 and S 266. That leaves out the forces between an atom and its own copies, the nearest 3.6 Å away, so an atom that moved alone could be far faster. The root mean square of all the frequencies at Γ, with the three acoustic ones as zero, is 252 cm⁻¹."]}, "run_times": {"this_calculation": ["Our DFT code, PBEsol DFPT Γ-point phonons with their ground state (8 atoms, 150 k-points): 15 s on 16 vCPUs (Intel Xeon)."]}}